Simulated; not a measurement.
{"title": "Selective deposition: binding and first reactions of IiPr [1,3-diisopropylimidazol-2-ylidene] on bare Cu(111)", "notation": "A star marks what is bound to the surface.", "series": [{"series": "Selective deposition: IiPr [1,3-diisopropylimidazol-2-ylidene] on each surface", "what_changes": "the surface"}, {"series": "Selective deposition: each inhibitor on bare Cu(111)", "what_changes": "the inhibitor"}], "method": {"slab": "The slab was cut from the bulk crystal, with 4 atomic layers. The lowest 2 are held at the bulk's places. Its pattern was then repeated in a wider cell. For this record DFT relaxed all but the 54 held atoms of the slab's 108 (Cu₁₀₈), in a periodic cell of 13.08 by 13.08 Å at 120° (1.48 nm²) that is 30 Å high.", "dft": "Plane-wave PAW DFT, with a cutoff of 510 eV (around which the plane waves fade out), a 3×3 mesh of k-points shifted from Γ by 0.5 and 0.5 of a step, Gaussian smearing of 0.2 eV and a dipole correction. Each gas is one molecule in a box, at the same cutoff. Structures were converged on r²SCAN+rVV10's own forces, to 0.03 eV/Å unless a doubt says otherwise, by our optimiser, in which a learned potential only chooses the next point. Each energy is then a single point with a search for lower electronic states, magnetic ones included. The values in optB88-vdW, rev-vdW-DF2 and RPBE are such single points on r²SCAN+rVV10's structures, and not those methods' own minima or saddles. RPBE has no dispersion term, so can put a state that dispersion binds, as it does a large adsorbed molecule, far too high.", "search_for_poses": "Poses of the whole molecule were proposed by the learned potential PET-MAD-S 1.6.0 and another learned potential, from 240 starts and by brief heating. DFT relaxed 5 of the lowest. The bound state is the lowest that stayed whole, of those and of the reactions' own starts, and a lower one may exist.", "search_for_reactions": "The sorts of reaction were chosen by rule, from the molecule's groups and the face's sites. Each was searched with the potential PET-MAD (PET-MAD-S 1.6, learned from r²SCAN without spin), with D3(BJ) added, from many docked starts at a few sites of each kind and from the lowest poses, by climbing from half-made bonds and by driving them. DFT followed the likeliest paths of the likeliest sorts, going by their tops and by how firmly their products are held. A product is its own path's, and a lower one may lie at another site. A saddle has a negative curvature in DFT, and was followed down on both sides. No barrier was searched for between the gas, the bound state and a path's own start. A lower path, or another reaction altogether, may exist.", "warnings": "The optimiser's points go through the program's interface for dynamics, which can warn of a trajectory's energy whenever the search jumps to an unrelated structure. A real change of electronic state at a given structure shows against its single point, and is then listed as a doubt.", "states": "All of these are r²SCAN+rVV10's, unless a key names another method. An atom's number is its place in the cell, and a bonded neighbour is any atom within about 1.3 times the sum of the covalent radii, which at a saddle can be a mere contact. Energies count from the surface before the step, with any arriving gas far away. An imaginary wavenumber is from DFT's curvature along a direction that the optimiser's model gave, so its size is a lower limit. Where a molecule has no bound empty level, its LUMO is a state of its box. A d band's centre is taken from 10 eV below the Fermi level to 5 eV above. The dipole is the whole cell's, and is positive where its positive end is on top. Lists of vibrations hold the other atoms still, and so can give a smaller imaginary one. Positions are those of the molecule and the atoms that hold it, with the vacuum along +z."}, "known_errors": ["This method's transition states missed our check against measurements: r²SCAN+rVV10 put 18 of 19, mostly of small molecules on silicon and metals, lower against the gas than experiments do, and was off by 0.38 eV on average (76% of their mean size, or 3.7 decades in a rate at 250 °C), and rev-vdW-DF2 by 0.30 eV (59%). A second check judged r²SCAN+rVV10's mean errors by pass marks that we fixed beforehand. Its measurements are mostly of small molecules, and its desorptions mostly of weakly bound ones, near 200 K. The 55 free-energy barriers to desorption from metals were 22% off, mostly too high, which passes, but is no better than guessing one value for all (rev-vdW-DF2 was 30% off, mostly too low, and misses). Without Au and Ag r²SCAN+rVV10's error is 32%, which would miss. The 31 on bare oxides and graphite were 18% off, which passes (rev-vdW-DF2 was 29% off, and misses). The 20 prefactors of desorption were 1.5 decades off, mostly too high, which only just passes, but is no better than guessing one value for all. The 16 free-energy barriers to a first reaction on metals were 26% off, mostly too low, which misses (rev-vdW-DF2 was 26% off, mostly too low, and misses). The 14 free-energy barriers to a layer's decomposition on metals were 51% off, mostly too high, which misses, and is no better than guessing one value for all (rev-vdW-DF2 was 50% off, and misses). The worst was four times too high, in a perfect layer that left its fragments no free site, and 3 more layers gave no value. The 10 chances that a precursor reacts at a collision were 4.2 decades off, too high in 8, which misses, and is no better than guessing one value for all (rev-vdW-DF2 was 4.0 decades off, too high in 8, and misses). About half of those references are our estimates from the dose that saturates a face, whereas the calculation is for its best site. The 12 chances that H₂ or CH₄ reacts at a collision with a metal were 1.6 decades off, too high in 12, which passes (rev-vdW-DF2 was 1.0 decades off, too high in 10, and passes). The 43 full layers' densities were 27% off, which misses. On metals the outcome was right for 42 of 43 molecules that react on heating, and 18 of 27 that leave whole, which misses. Another 5 of its slowest cases hadn't ended. No rate was checked for a precursor of Mo, Ru or Hf, on a native oxide, or for any precursor on a layer.", "In r²SCAN+rVV10, 39 bound states moved by 0.02 eV on average (1% of the binding), and by 0.2 eV at most. The tops of 34 fastest reactions moved by 0.11 eV (11% of the barrier): four were lower by 0.1 to 0.5 eV, and three were higher, the worst by 0.8 and 1.2 eV. Once a slower reaction's top fell by 0.5 eV, which made it the fastest. Both searches share their potentials and their rules for sites, so they can miss the same path.", "Outside the rates, energies are electronic ones, extrapolated to no smearing, with no zero-point, thermal or entropy terms and no spin–orbit coupling. They hold for this slab and coverage, and the slab's size wasn't varied for this case.", "The face is one ideal slab, without steps, defects or impurities other than any that its description names, and it carries one such molecule in each cell.", "These are calculated steps on ideal slabs, and no forecast of whether or where a film grows, even where the methods agree. A rule that we built on such steps called 22 of 50 published cases of selective deposition rightly (44%), where always saying “no selectivity” gets 25."], "binding": {"value": {"quantity": "adsorption energy, which is negative where it binds. With its sign turned it's the barrier to desorption, if none lies in the way of adsorption", "eV": {"r²SCAN+rVV10": -2.29, "optB88-vdW": -2.1, "rev-vdW-DF2": -1.95, "RPBE": -0.31}, "agreement": "The slab's 3 methods with dispersion agree on the sign, and span 0.34 eV, or 15% of r²SCAN+rVV10's value. RPBE, without dispersion, has the same sign as r²SCAN+rVV10."}, "relaxed_poses_above_the_lowest_in_r²SCAN+rVV10_eV": "0.00, 0.00, 0.00, 0.02, 0.62. These are the relaxations' own energies, before any search for a lower magnetic state.", "held_by": "1 bond between its C and the face's Cu", "shortest_distances_Å": {"its C to the face's Cu": 2.0}, "states": {"the surface alone": {"bonded_neighbours_Å": {"Cu82": "9 Cu at 2.50 to 2.52", "Cu84": "9 Cu at 2.50 to 2.52"}, "bader_charges_e": {"Cu82": -0.03, "Cu84": -0.03}, "work_function_eV": 4.94, "d_band_centres_from_the_fermi_level_eV": {"Cu82": -2.64, "Cu84": -2.64}, "dipole_e_Å": 0.01}, "the free molecule": {"bonded_neighbours_Å": {"N112": "C113 1.36, C119 1.38, C110 1.46", "C113": "N114 1.36, N112 1.36", "H123": "C110 1.09"}, "bader_charges_e": {"N112": -1.3, "C113": 0.79, "H123": 0.03}, "homo_lumo_gap_eV": {"r²SCAN+rVV10": 4.77}}, "the bound molecule": {"bonded_neighbours_Å": {"Cu82": "C113 2.00, 9 Cu at 2.57 to 2.81", "Cu84": "9 Cu at 2.43 to 2.58", "N112": "C113 1.37, C119 1.38, C110 1.46", "C113": "N114 1.37, N112 1.37, Cu82 2.00", "H123": "C110 1.10"}, "bader_charges_e": {"Cu82": 0.19, "Cu84": -0.02, "N112": -1.29, "C113": 0.79, "H123": -0.01, "sum over the atoms from the gas": 0.12}, "work_function_eV": 3.52, "dipole_e_Å": 1.18}}, "vibrations": {"method": "r²SCAN+rVV10, harmonic, with imaginary wavenumbers written as negative", "moving_atoms": "C9H16N2", "zero_point_energy_less_the_reactants_eV": -0.01, "wavenumbers_per_cm": [3287, 3267, 3093, 3093, 3093, 3092, 3090, 3089, 3086, 3085, 3011, 3010, 3007, 3007, 2857, 2856, 1601, 1488, 1487, 1483, 1483, 1467, 1467, 1461, 1461, 1436, 1406, 1405, 1386, 1385, 1375, 1339, 1334, 1281, 1279, 1266, 1253, 1223, 1187, 1184, 1144, 1142, 1116, 1083, 1066, 1034, 1000, 950, 949, 910, 909, 889, 887, 834, 730, 694, 677, 667, 636, 568, 451, 430, 415, 366, 312, 272, 257, 251, 235, 230, 201, 177, 142, 125, 110, 74, 67, 46, 38, 27, 14]}, "positions_Å": "Cu82 -1.46 5.03 12.56; Cu84 0.74 3.76 12.06; C109 0.41 2.18 15.55; C110 0.59 3.61 15.07; C111 1.88 4.25 15.53; N112 -0.57 4.44 15.42; C113 -1.45 5.05 14.57; N114 -2.32 5.67 15.42; C115 -3.48 6.48 15.07; C116 -4.77 5.83 15.54; C117 -3.31 7.92 15.54; C118 -1.99 5.45 16.74; C119 -0.89 4.67 16.74; H120 1.22 1.57 15.16; H121 -0.54 1.76 15.18; H122 0.42 2.12 16.64; H123 0.59 3.59 13.97; H124 1.95 4.27 16.62; H125 2.73 3.67 15.15; H126 1.97 5.27 15.15; H127 -3.48 6.50 13.97; H128 -5.62 6.40 15.15; H129 -4.84 5.81 16.63; H130 -4.85 4.81 15.15; H131 -3.33 7.98 16.64; H132 -2.38 8.34 15.18; H133 -4.13 8.52 15.15; H134 -2.56 5.86 17.55; H135 -0.31 4.27 17.55"}, "reactions": [{"sort": "scission of one of its C–H bonds", "equation": "IiPr → C₉H₁₅N₂* + H*, by C–H scission", "reacting_bonds": {"where_the_path's_search_began": "at a C bonded to two C, one H and one N, with the molecule's H brought to a Cu atom bonded to nine Cu, and its C to a Cu atom bonded to nine Cu", "bonds_to_break": ["C110–H123"], "pairs_that_the_search_drew_together": ["H123–Cu82", "C110–Cu83"]}, "outcome": "One saddle was found on the path. The product has a lower form, which a learned potential found and DFT relaxed, and the way to it wasn't calculated. The reaction energy is that form's.", "values": [{"quantity": "barrier, from the bound molecule to the highest saddle", "eV": {"r²SCAN+rVV10": 1.36, "optB88-vdW": 1.57, "rev-vdW-DF2": 1.45, "RPBE": 1.8}, "agreement": "The slab's 3 methods with dispersion span 0.21 eV, or 15% of r²SCAN+rVV10's value."}, {"quantity": "energy of the highest saddle, from the reactants apart", "eV": {"r²SCAN+rVV10": -0.93, "optB88-vdW": -0.54, "rev-vdW-DF2": -0.49, "RPBE": 1.49}, "agreement": "The slab's 3 methods with dispersion agree on the sign, and span 0.44 eV, or 47% of r²SCAN+rVV10's value. RPBE, without dispersion, has the opposite sign to r²SCAN+rVV10."}, {"quantity": "reaction energy with all the products on the surface, from the reactants apart", "eV": {"r²SCAN+rVV10": -1.72, "optB88-vdW": -1.25, "rev-vdW-DF2": -1.18, "RPBE": 0.8}, "agreement": "The slab's 3 methods with dispersion agree on the sign, and span 0.54 eV, or 31% of r²SCAN+rVV10's value. RPBE, without dispersion, has the opposite sign to r²SCAN+rVV10."}], "states": [{"state": "the path's start", "is": "a minimum", "energy_eV": -2.28, "lengths_Å": {"C110–H123": 1.1, "H123–Cu82": 2.88, "C110–Cu83": 3.01}, "bonded_neighbours_Å": {"Cu82": "C113 2.00, 9 Cu at 2.57 to 2.81", "Cu83": "9 Cu at 2.43 to 2.58", "C110": "H123 1.10, N112 1.46, C109 1.52, C111 1.52", "H123": "C110 1.10"}, "bader_charges_e": {"Cu82": 0.19, "Cu83": -0.02, "C110": 0.39, "H123": -0.01, "sum over the atoms from the gas": 0.12}, "work_function_eV": 3.52, "dipole_e_Å": 1.18, "other_bonds_since_the_reactants": "Cu82–C113 formed"}, {"state": "the saddle", "is": "a saddle", "energy_eV": -0.93, "lengths_Å": {"C110–H123": 1.69, "H123–Cu82": 2.96, "C110–Cu83": 2.28}, "imaginary_wavenumber_per_cm": 915, "bonded_neighbours_Å": {"Cu82": "C113 1.97, 9 Cu at 2.53 to 2.67", "Cu83": "H123 1.59, C110 2.28, 9 Cu at 2.52 to 2.60", "C110": "N112 1.46, C109 1.52, C111 1.53, Cu83 2.28", "H123": "Cu83 1.59"}, "bader_charges_e": {"Cu82": 0.16, "Cu83": 0.16, "C110": 0.23, "H123": -0.12, "sum over the atoms from the gas": -0.18}, "work_function_eV": 3.59, "dipole_e_Å": 1.12, "other_bonds_since_the_reactants": "Cu82–C113 formed"}, {"state": "the path's end", "is": "a minimum", "energy_eV": -1.5, "lengths_Å": {"C110–H123": 2.62, "H123–Cu82": 3.13, "C110–Cu83": 2.07}, "bonded_neighbours_Å": {"Cu82": "C113 1.96, 9 Cu at 2.52 to 2.64", "Cu83": "H123 1.78, C110 2.07, 9 Cu at 2.49 to 2.71", "C110": "N112 1.48, C109 1.53, C111 1.53, Cu83 2.07", "H123": "Cu98 1.66, Cu94 1.67, Cu83 1.78"}, "bader_charges_e": {"Cu82": 0.16, "Cu83": 0.22, "C110": 0.16, "H123": -0.29, "sum over the atoms from the gas": -0.5}, "work_function_eV": 3.75, "dipole_e_Å": 0.98, "other_bonds_since_the_reactants": "Cu82–C113, Cu83–H123, Cu94–H123 and Cu98–H123 formed"}, {"state": "the settled product", "bonded_neighbours_Å": {"Cu82": "C113 1.95, 9 Cu at 2.53 to 2.63", "Cu83": "C110 2.04, 9 Cu at 2.52 to 2.62", "C110": "N112 1.49, C111 1.53, C109 1.53, Cu83 2.04", "H123": "Cu93 1.73, Cu97 1.73, Cu92 1.73"}, "bader_charges_e": {"Cu82": 0.16, "Cu83": 0.13, "C110": 0.16, "H123": -0.3}, "work_function_eV": 3.74, "dipole_e_Å": 0.99}], "vibrations_at_its_top": {"method": "r²SCAN+rVV10, harmonic, with imaginary wavenumbers written as negative", "moving_atoms": "C9H16CuN2", "zero_point_energy_less_the_reactants_eV": -0.2, "wavenumbers_per_cm": [3292, 3268, 3099, 3095, 3090, 3088, 3083, 3075, 3046, 3028, 3012, 3009, 2978, 2924, 2854, 1591, 1514, 1489, 1485, 1483, 1471, 1469, 1463, 1454, 1446, 1425, 1406, 1396, 1386, 1371, 1363, 1318, 1302, 1281, 1266, 1212, 1187, 1167, 1144, 1143, 1122, 1086, 1074, 1036, 1001, 1000, 951, 939, 910, 893, 889, 830, 723, 693, 681, 662, 654, 623, 570, 469, 444, 417, 374, 339, 327, 291, 275, 266, 250, 235, 223, 203, 162, 158, 156, 150, 132, 116, 64, 61, 56, 40, 23, -918]}, "positions_Å": {"the saddle": "Cu82 -1.44 5.08 12.39; Cu83 -1.43 2.49 12.29; C109 -2.70 1.48 15.17; C110 -1.72 2.46 14.55; C111 -0.29 2.06 14.92; N112 -1.95 3.82 15.03; C113 -1.71 4.97 14.33; N114 -1.85 5.95 15.27; C115 -1.58 7.38 15.08; C116 -2.74 8.23 15.56; C117 -0.24 7.76 15.69; C118 -2.18 5.43 16.50; C119 -2.25 4.09 16.35; H120 -2.59 0.51 14.67; H121 -3.74 1.80 15.06; H122 -2.48 1.32 16.23; H123 -2.74 2.55 13.20; H124 -0.22 2.03 16.02; H125 -0.05 1.07 14.55; H126 0.45 2.77 14.55; H127 -1.50 7.51 13.99; H128 -2.56 9.27 15.26; H129 -2.85 8.21 16.65; H130 -3.68 7.91 15.10; H131 -0.26 7.66 16.78; H132 0.56 7.14 15.29; H133 -0.02 8.80 15.44; H134 -2.34 6.05 17.36; H135 -2.47 3.32 17.06", "the settled product": "Cu82 -1.45 5.07 12.34; Cu83 -1.46 2.48 12.33; Cu92 -7.99 1.26 12.18; Cu93 -5.83 2.51 12.17; Cu97 -5.83 0.00 12.18; C109 -2.89 1.93 14.89; C110 -1.52 2.39 14.37; C111 -0.45 1.44 14.92; N112 -1.28 3.73 14.95; C113 -1.29 4.92 14.28; N114 -1.15 5.86 15.26; C115 -1.15 7.31 15.09; C116 -2.41 7.93 15.65; C117 0.13 7.93 15.62; C118 -1.05 5.27 16.50; C119 -1.14 3.94 16.30; H120 -3.14 0.94 14.50; H121 -3.69 2.63 14.61; H122 -2.89 1.85 15.99; H123 -6.54 1.26 13.13; H124 -0.51 1.34 16.01; H125 -0.60 0.44 14.51; H126 0.56 1.76 14.66; H127 -1.15 7.46 13.99; H128 -2.43 9.00 15.41; H129 -2.46 7.82 16.73; H130 -3.30 7.47 15.20; H131 0.19 7.86 16.71; H132 1.01 7.45 15.19; H133 0.16 8.99 15.35; H134 -0.93 5.85 17.40; H135 -1.11 3.13 17.01"}}], "rates": {"about": "Rates are by transition-state theory, from each named method's energies on r²SCAN+rVV10's structures, with a value for each temperature. The spread is the range of the methods' logarithms. rev-vdW-DF2 and optB88-vdW are close kin, so their agreement shows little. Gases are ideal, with their translation, rigid rotation, symmetry number and spin. Calculated vibrations are r²SCAN+rVV10's harmonic ones, of the whole molecule and of the surface's light atoms that it engages. A small imaginary one counts as real, and any under 50 cm⁻¹ is raised to that. Every site is taken to cover 0.2 nm², to match the calculated one, to ignore its neighbours and to trap each molecule that strikes it while it's empty. Desorption follows from that by detailed balance. “At once” marks a constant over kT/h, about 10¹³ s⁻¹, where this theory fails and no spread is given. A reaction's rate is how fast an unreacted site is converted for good, if that were its only reaction. A product can fall back until its by-product leaves, or until a further step uses it up, which is assumed to take a second. Only the time that a site spends unreacted is counted, so a rate can exceed that step's. An H atom that splits off an arriving molecule on a metal is assumed not to return. The rate includes the wait for a molecule, so it can't exceed the collisions, and methods that all reach that limit may still differ on the barrier. Tunnelling, other conformers and a weakly bound molecule's free gliding are left out, so the spread isn't the whole error. These are single steps on an ideal face, and not rates of growth.", "celsius": [150, 250, 350, 450], "gas_pressure_Pa": 10, "log10_collisions_with_a_site_per_second": [4.3, 4.3, 4.2, 4.2], "the_whole_molecule": {"vibrations": "calculated", "entropy_of_adsorption_J_per_mol_K_at_250_C_and_1_bar": -188, "desorption": {"log10_prefactor_per_second_at_250_C": 17.9, "arrhenius_activation_energy_eV_at_250_C": {"r²SCAN+rVV10": 2.22, "rev-vdW-DF2": 1.88, "optB88-vdW": 2.04}, "log10_rate_constant_per_second": {"r²SCAN+rVV10": [-8.6, -3.5, -0.1, 2.4], "rev-vdW-DF2": [-4.5, -0.2, 2.7, 4.7], "optB88-vdW": [-6.4, -1.7, 1.4, 3.6], "spread": [4.1, 3.3, 2.8, 2.3]}}, "log10_share_of_sites_taken_if_it_did_not_react": {"r²SCAN+rVV10": [0.0, 0.0, 0.0, 0.0], "rev-vdW-DF2": [0.0, 0.0, 0.0, -0.6], "optB88-vdW": [0.0, 0.0, 0.0, -0.1], "spread": [0.0, 0.0, 0.0, 0.6]}}, "reactions": [{"equation": "IiPr → C₉H₁₅N₂* + H*, by C–H scission", "note": "By r²SCAN+rVV10 at 150 °C its H could return within a second, so its rate holds only if that H is carried off.", "vibrations": "calculated", "over_its_transition_state_from_the_bound_molecule": {"log10_prefactor_per_second_at_250_C": 12.5, "arrhenius_activation_energy_eV_at_250_C": {"r²SCAN+rVV10": 1.2, "rev-vdW-DF2": 1.29, "optB88-vdW": 1.41}, "log10_rate_constant_per_second": {"r²SCAN+rVV10": [-1.8, 0.9, 2.8, 4.2], "rev-vdW-DF2": [-2.9, 0.1, 2.1, 3.5], "optB88-vdW": [-4.2, -1.0, 1.2, 2.7], "spread": [2.4, 1.9, 1.6, 1.5]}}, "log10_reverse_rate_constant_per_second": {"r²SCAN+rVV10": [3.7, 5.5, 6.8, 7.7], "rev-vdW-DF2": [5.0, 6.6, 7.7, 8.4], "optB88-vdW": [4.7, 6.3, 7.4, 8.2], "spread": [1.3, 1.1, 0.9, 0.7]}, "log10_chance_that_a_colliding_molecule_reacts_before_it_leaves": {"r²SCAN+rVV10": [0.0, 0.0, 0.0, 0.0], "rev-vdW-DF2": [0.0, -0.2, -0.7, -1.2], "optB88-vdW": [0.0, -0.1, -0.4, -1.0], "spread": [0.0, 0.2, 0.7, 1.2]}, "log10_rate_per_site_per_second": {"r²SCAN+rVV10": [-1.8, 0.9, 2.8, 3.9], "rev-vdW-DF2": [-2.9, 0.1, 2.1, 2.9], "optB88-vdW": [-4.2, -1.0, 1.2, 2.6], "spread": [2.4, 1.9, 1.6, 1.3]}}]}, "run_times": ["placing of the adsorbate's starts, by geometry alone: 7 s on 4 vCPUs (AMD EPYC).", "relaxations with a learned potential, and not DFT, 2 runs (135 atoms): 1 to 39 s each on one shared H100.", "anneals by molecular dynamics, and relaxations with a learned potential, and not DFT, 2 runs (135 atoms): 36 to 66 s each on one shared H100.", "search for poses with the learned potential PET-MAD-S 1.6.0 and D3 (135 atoms): 1,766 s on 16 vCPUs (AMD EPYC).", "r²SCAN+rVV10 relaxation, with the learned potential PET-MAD choosing the steps, 7 runs (108 to 135 atoms): 86 to 680 s each on 32 vCPUs (AMD EPYC, Intel Xeon).", "r²SCAN+rVV10 single point, with a search for lower electronic states, 6 runs (108 to 135 atoms): 654 to 1,319 s each on 32 vCPUs (AMD EPYC, Intel Xeon).", "r²SCAN+rVV10 relaxation of a molecule in the DFT code, with the learned potential PET-MAD choosing the steps (27 atoms): 37 s on 8 vCPUs (AMD EPYC).", "r²SCAN+rVV10 single point of a molecule in the DFT code, with a search for lower electronic states (27 atoms): 41 s on 8 vCPUs (AMD EPYC).", "search for the step's paths with the learned potential PET-MAD and D3(BJ) (135 atoms): 3,293 s on 16 vCPUs (Intel Xeon).", "r²SCAN+rVV10 search for saddles and their ends in the DFT code, with the learned potential PET-MAD choosing the steps (135 atoms): 4,487 s on 32 vCPUs (AMD EPYC).", "rev-vdW-DF2 single point, with a search for lower electronic states, 3 runs (108 to 135 atoms): 496 to 1,146 s each on 32 vCPUs (Intel Xeon).", "optB88-vdW single point, with a search for lower electronic states, 3 runs (108 to 135 atoms): 273 to 1,429 s each on 32 vCPUs (AMD EPYC, Intel Xeon).", "RPBE single point, with a search for lower electronic states, 3 runs (108 to 135 atoms): 549 to 794 s each on 32 vCPUs (Intel Xeon).", "rev-vdW-DF2 single point of a molecule in the DFT code, with a search for lower electronic states (27 atoms): 33 s on 8 vCPUs (AMD EPYC).", "optB88-vdW single point of a molecule in the DFT code, with a search for lower electronic states (27 atoms): 61 s on 8 vCPUs (Intel Xeon).", "RPBE single point of a molecule in the DFT code, with a search for lower electronic states (27 atoms): 35 s on 8 vCPUs (Intel Xeon).", "rev-vdW-DF2 single points on 3 structures in the DFT code, with a search for lower electronic states (135 atoms): 2,327 s on 32 vCPUs (Intel Xeon).", "optB88-vdW single points on 3 structures in the DFT code, with a search for lower electronic states (135 atoms): 2,453 s on 32 vCPUs (Intel Xeon).", "RPBE single points on 3 structures in the DFT code, with a search for lower electronic states (135 atoms): 3,397 s on 32 vCPUs (Intel Xeon).", "r²SCAN+rVV10 force constants by finite differences in the DFT code, 7 runs (108 to 135 atoms): 1,074 to 13,899 s each on 32 vCPUs (AMD EPYC, Intel Xeon).", "r²SCAN+rVV10 force constants by finite differences in the DFT code (27 atoms): 3,811 s on 8 vCPUs (Intel Xeon)."]}